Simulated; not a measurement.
{"formula": "Cs2CrAs2", "space_group": "Ibam", "property": "magnetic ordering temperature, exchange couplings and magnons", "method": {"name": "r²SCAN linear response, with a classical Monte Carlo", "program": "The DFT code and UppASD 6.0.2"}, "notes": ["The spins are turned slightly, with all the electrons free to relax, and the energy is mapped on E = −Σ J e·e over pairs of unit vectors, so a positive J favours parallel spins.", "The Curie–Weiss temperature is much rougher than an ordering temperature, and can have the wrong sign where couplings compete.", "A coupling's neighbours are the number of such pairs that an atom of its first site has, on average.", "The remaining notes are on the crystal's structure and ground state.", "r²SCAN puts the magnetic metals Cr, Fe and Co too low in energy beside many of their compounds, so one that has been made can seem unstable, most of all where that element is among its competing phases.", "r²SCAN+rVV10 can give a metal moments that are too large, or that the real one lacks, and can choose the wrong order."], "caution": "Some of these results are doubtful; see the notes after them.", "values": {"curie_temperature_K": null, "mean_field_temperature_K": 1440, "curie_weiss_temperature_K": 1440, "model_keeps_the_order": true, "magnon_bandwidth_meV": 664, "spin_wave_stiffness_meV_Å2": 271, "exchange_stiffness_pJ_per_m": 1.2, "mean_spins_with_what_they_induce_μB": {"Cr": 2.0}, "chief_couplings": [{"pair": "Cr–Cr", "distance_Å": 3.24, "neighbours": 2, "J_meV": 169.8}, {"pair": "Cr–Cr", "distance_Å": 6.48, "neighbours": 2, "J_meV": 19.6}, {"pair": "Cr–Cr", "distance_Å": 8.09, "neighbours": 4, "J_meV": 0.9}, {"pair": "Cr–Cr", "distance_Å": 9.72, "neighbours": 2, "J_meV": -6.6}]}, "structure": {"cell": {"a": 7.637, "b": 14.261, "c": 6.478}, "sites": [["Cs", "8j", 0.1505, 0.3466, 0], ["Cr", "4a", 0, 0, 0.25], ["As", "8j", 0.1647, 0.0888, 0]], "relaxed_in": "r²SCAN+rVV10", "starting_structure": "a calculated one from the Open Quantum Materials Database"}, "ground_state": {"method": "r²SCAN+rVV10", "program": "dft", "energy_above_hull_meV_per_atom": 20, "magnetic_order": "ferromagnetic", "kind_of_order_is_decided_in_this_method": false}, "notes_on_the_results": {"notes": ["In this calculation it is a metal. The moment on As (0.34 μB) counts as induced, and not as a spin. Induced moments are by Hirshfeld's partitioning.", "All of one atom's couplings add up to: Cr +373 meV. The model fades them out between 12 and 24 Å, and each sum is of the faded ones, though the chief couplings are given whole.", "In the model this order is stable against every small turn, so no spiral, canting or other order lies lower.", "In a classical Monte Carlo (UppASD) it orders at 281 K, against 1440 K in mean field. Its couplings of over a twentieth of the strongest join the spins only into chains. The Monte Carlo's figure then rests on what little holds the order together, and on the shape of the sample that was simulated, so it isn't given as a value. Whether and where the real crystal orders would also depend on quantum fluctuations and on the anisotropy, which is left out.", "The magnons are from linear spin-wave theory without anisotropy. Their stiffness is the geometric mean of three principal values that run from 57 to 2000 meV Å². The higher magnons would be broadened by the electrons' spin flips.", "The response is on a k-mesh of 256 points, with a smearing of 0.1 eV.", "A metal's distant couplings converge slowly. In our test on 142 metals of up to 16 atoms, by the force theorem, a k-mesh 1.5 times as fine, with the couplings faded out by 36 Å, changed the mean-field temperature by a median 1%. It changed those stiffnesses and magnon speeds that we would give as values by a median 3%, and one in ten by over 14%, and it reversed the order's stability against small turns in 9 of the metals.", "The remaining notes are on the crystal's structure and ground state.", "The magnetic order is undecided, since the lowest states are too close to rank with confidence."]}, "run_times": {"this_property": ["r²SCAN single point (10 atoms, 48 k-points, spin-polarised, light settings): 11 s on 4 vCPUs (Intel Xeon).", "r²SCAN single point with exchange couplings (10 atoms, 256 k-points, spin-polarised): 5.1 min on 8 vCPUs (Intel Xeon).", "UppASD, classical Heisenberg Monte Carlo temperature scan with the model's ground state and spin waves (2 spins and 330 couplings per cell, supercells of some thousands of spins): 3.9 min on 2 vCPUs (AMD EPYC).", "Together these used 50 vCPU-minutes."]}}